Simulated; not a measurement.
{"formula": "Li4Al3Ge3O12Cl", "space_group": "P-43n", "property": "elastic stiffness", "method": {"name": "r²SCAN, from the stresses under strains of about 1% with the atoms relaxed, at 0 K", "program": "dft", "known_error": "In our tests of r²SCAN on semiconductors and insulators without moments, the bulk modulus was typically 6% from the measured one (167 crystals), and the shear modulus 4%, mostly too high (57)."}, "notes": ["The constants are the independent ones, in Voigt's notation.", "The first three moduli are a polycrystal's, as Hill's means of Reuss's and Voigt's bounds, and they give the sound speeds and the Debye temperature. The hydrostatic bulk modulus is a single crystal's, in the limit of zero pressure. The minimum conductivity is Cahill's estimate of what vibrations alone would carry in the same solid fully disordered, at high temperature, and isn't the crystal's.", "An elastically stable crystal can still have unstable vibrations.", "The remaining notes are on the crystal's structure and ground state.", "The gap in r²SCAN is typically 20 to 30% too narrow, by our tests."], "structure": {"cell": {"a": 8.591}, "sites": [["Li", "8e", 0.1717, 0.1717, 0.1717], ["Al", "6c", 0.25, 0.5, 0], ["Ge", "6d", 0.25, 0, 0.5], ["O", "24i", 0.1002, 0.3634, 0.6371], ["Cl", "2a", 0, 0, 0]], "relaxed_in": "r²SCAN", "starting_structure": "a calculated one from the Materials Project"}, "values": {"bulk_modulus_GPa": 55.0, "shear_modulus_GPa": 30.2, "young_modulus_GPa": 76.5, "poisson_ratio": 0.27, "elastically_stable": true, "elastic_constants_GPa": {"C11": 80.9, "C12": 42.0, "C44": 40.5}, "density_g_per_cm3": 2.9, "hydrostatic_bulk_modulus_GPa": 55.0, "bulk_modulus_bounds_GPa": [55.0, 55.0], "shear_modulus_bounds_GPa": [28.3, 32.1], "universal_anisotropy_index": 0.68, "bulk_over_shear_modulus": 1.82, "young_moduli_along_x_y_z_GPa": [52.2, 52.2, 52.2], "linear_compressibilities_along_x_y_z_per_TPa": [6.06, 6.06, 6.06], "longitudinal_sound_speed_km_per_s": 5.73, "transverse_sound_speed_km_per_s": 3.22, "mean_sound_speed_km_per_s": 3.59, "debye_temperature_K": 445, "minimum_lattice_thermal_conductivity_W_per_m_K": 1.2}, "ground_state": {"method": "r²SCAN", "program": "dft", "energy_above_hull_meV_per_atom": 12, "magnetic_order": "none"}, "run_times": {"this_property": ["r²SCAN relaxation in a fixed cell for the elastic constants, 3 runs (46 atoms, 32 k-points): from 15 s (2 steps) to 52 s (5 steps) on 16 vCPUs (AMD EPYC), summing to 1.9 min."]}}